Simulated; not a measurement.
{"material": "amorphous Si₉₅Al₅ oxynitride with 24% N", "nominal_atomic_percent": {"Al": 1.81, "N": 15.32, "O": 48.5, "Si": 34.38}, "how_its_cells_were_made": "The learned potential PET-MAD-S 1.6 cooled 6 melts of about 103 atoms (starting temperature 3900 to 4500 K) at 87 to 99 K/ps, with its pressure corrected to DFT's, to 45% of their starting temperature, and then to 300 K in a few ps. VASP, in r²SCAN+rVV10 without spin, then relaxed each glass's atoms and volume at 0 K. Springs kept the hot anions from pairing. So fast a quench leaves more disorder than a real glass has, and the composition may really crystallise or unmix.", "cell": "Number 1 of 6. One cell's values scatter about the glass's.", "atoms_in_the_cell": {"Al": 2, "N": 16, "O": 49, "Si": 35}, "structure": {"method": "A learned potential's quench, last relaxed in r²SCAN+rVV10 by our DFT code.", "cubic_cell_side_angstrom": 11.049, "positions_angstrom": {"Al": [[8.8, 2.94, 6.29], [3.54, 1.92, 4.48]], "N": [[10.08, 0.4, 8.47], [4.04, 2.57, 2.86], [3.63, 3.04, 9.6], [0.78, 4.81, 5.35], [0.32, 6.37, 7.15], [6.41, 1.15, 2.82], [9.59, 6.94, 4.99], [9.2, 0.42, 2.89], [1.01, 7.24, 1.22], [3.15, 6.62, 6.39], [3.29, 0.42, 6.93], [10.46, 6.47, 9.91], [10.8, 4.54, 0.61], [5.21, 1.41, 5.26], [2.41, 7.1, 3.85], [8.18, 2.03, 4.82]], "O": [[9.01, 2.92, 2.18], [8.28, 8.34, 10.93], [2.12, 2.54, 5.25], [8.66, 4.64, 9.17], [4.35, 2.99, 7.03], [4.74, 8.45, 4.94], [8.46, 5.13, 0.67], [7.46, 9.74, 1.85], [2.3, 4.34, 1.92], [10.39, 0.75, 0.25], [8.79, 2.32, 10.02], [7.73, 2.7, 7.63], [6.32, 3.65, 4.15], [2.57, 0.23, 4.3], [10.77, 2.55, 4.02], [8.36, 9.43, 8.46], [10.69, 2.44, 6.55], [5.12, 1.69, 0.42], [2.23, 4.42, 7.64], [5.49, 7.44, 7.67], [10.89, 8.78, 8.52], [0.77, 0.12, 6.51], [1.6, 2.48, 0.12], [7.3, 8.02, 5.67], [10.12, 9.5, 1.41], [9.23, 4.58, 6.08], [3.9, 9.41, 8.56], [2.83, 0.44, 9.78], [3.76, 0.16, 2.01], [1.82, 5.21, 10.54], [9.57, 9.42, 6.31], [5.91, 9.82, 6.86], [9.62, 5.22, 3.1], [4.59, 5.27, 3.19], [4.7, 4.21, 0.78], [5.55, 5.62, 5.72], [8.09, 10.93, 10.43], [9.02, 7.16, 7.58], [6.15, 9.18, 9.58], [7.15, 6.06, 3.69], [6.92, 10.13, 4.35], [6.35, 3.4, 9.84], [8.77, 7.55, 2.41], [1.22, 2.02, 8.57], [2.3, 9.13, 5.74], [4.65, 5.2, 8.23], [0.87, 0.39, 2.27], [5.15, 0.83, 8.37], [2.19, 9.29, 2.38]], "Si": [[8.68, 8.75, 1.4], [2.33, 10.83, 2.67], [3.74, 11.0, 8.52], [1.76, 5.6, 6.61], [2.21, 10.71, 5.88], [9.36, 0.82, 10.05], [5.89, 5.19, 4.2], [10.39, 5.66, 5.86], [9.81, 9.83, 7.88], [3.91, 4.14, 2.22], [9.46, 4.39, 1.75], [7.69, 9.45, 9.9], [9.29, 2.01, 3.53], [7.51, 10.88, 2.99], [0.65, 3.14, 5.22], [1.85, 7.73, 2.5], [8.83, 7.95, 6.14], [10.42, 0.01, 1.71], [6.51, 2.06, 4.34], [4.99, 3.09, 10.67], [9.48, 5.19, 10.43], [5.41, 8.95, 8.16], [10.49, 7.19, 8.33], [3.68, 3.92, 8.15], [1.45, 4.02, 0.58], [8.71, 6.47, 3.6], [4.89, 1.36, 2.0], [7.79, 3.24, 9.13], [0.66, 6.25, 0.03], [6.16, 9.14, 5.38], [2.3, 1.98, 9.8], [4.72, 6.22, 6.97], [0.22, 1.25, 7.57], [3.16, 7.84, 5.13], [4.72, 1.42, 6.86]]}}, "density": {"method": "The volume that VASP's r²SCAN+rVV10 gave after the learned potential's quench.", "known_error": "It was 4% from the measured density (root mean square) in 45 oxide glasses and dense films.", "g_per_cm3": 2.52}, "thermal_conductivity": {"method": "Calculated by the harmonic theory of Allen and Feldman, in r²SCAN+rVV10 without spin, by our plane-wave PAW DFT code. That relaxed the cell's atoms again at its volume, to 0.003 eV/Å, and found its force constants by perturbation theory, at 500 eV and Γ. They were interpolated to 4×4×4 wavevectors, with the long-ranged forces of the Born charges. A mode's diffusivity sums its couplings to the others by the heat flux, and we gave that sum's delta function a Gaussian's standard deviation of 1.6 meV, which is four spacings of the lower half of the modes. The modes have Bose–Einstein statistics, and the structure is frozen at every temperature. Anharmonicity, the long free paths of sound waves, any electrons' heat and a film's interfaces are left out.", "known_error": "It usually reads low, and it failed its check on films. For about 55 bulk oxide glasses at room temperature, it gave a median 0.8 of the measured value, and 0.65 to 1.1 for eight in ten. About a quarter of those were measured as diffusivities, which we multiplied by our own heat capacities. For 19 oxide and nitride films the median was 0.8 too, but that range was 0.5 to 1.6, and it predicted the changes between one laboratory's films no better than assuming none. In–Zn and In–Ga–Zn oxides read 0.45 to 0.75, and no oxide of Hf or Zr could be checked. Other temperatures are nearly unchecked, and the cold values can be much lower still, as Si₃N₄'s was at 100 K.", "at_300_k_w_per_m_k": 0.995, "along_x_y_and_z_at_300_k_w_per_m_k": [0.972, 1.0, 1.01], "by_temperature_w_per_m_k": {"100 K": 0.438, "150 K": 0.647, "200 K": 0.798, "250 K": 0.91, "300 K": 0.995, "400 K": 1.11, "500 K": 1.19, "600 K": 1.23}}, "dielectric_response": {"method": "Perturbation theory in r²SCAN+rVV10 by our DFT code, on a shifted 2×2×2 mesh, with the ions' part from the harmonic modes at Γ. One soft mode can dominate that part in a cell.", "known_error": "These weren't themselves checked against measurements. In 356 oxide cells both constants were a median 2% above those of a method in VASP, whose static constant erred by about 25% against measured oxides. That one was 1.6 to 1.8 times too high for five of nine films with much La or Zr, and only 0.4 to 0.6 of the four highest measured constants, those of Nb₂O₅, SrTa₂O₆, LaLuO₃ and a bismuth borate.", "electronic_dielectric_constant": 2.61, "static_dielectric_constant": 4.92, "mean_born_charges_e": {"Al": 2.67, "N": -2.05, "O": -1.72, "Si": 3.19}}, "run_times": ["r²SCAN+rVV10 relaxation, perturbation theory with a field and Allen–Feldman sums in our DFT code (102 atoms): 384 s on 16 vCPUs (AMD EPYC)."]}